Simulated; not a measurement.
{"series": "Responses to fields and strains: Wurtzites with 4 B on cation sites, in a cell of 48 formula units, as a film at -3% strain", "what_changes": "the host", "about": "These values are gathered from the members' own records, and the series may have further members that aren't given here. A pair of members is compared in the methods that have both. The methods disagree on it if two put it in opposite orders, each by more than any stated margin, and it's otherwise too close to tell if one is within that margin. Signs are counted likewise. A percentage is null where the mean size is within the margin. Agreement between methods doesn't show that they're right.", "quantities": [{"quantity": "the wurtzite phase's static permittivity along c", "methods_and_checks": [{"for": ["AlN", "Al0.75Sc0.25N", "Al0.67Sc0.33N"], "about": "DFT, for one domain at 0 K, from structures that the learned potential PET-MAD proposed. Each functional has its own relaxations. Against measurements, the static permittivity of stress-free cells in r²SCAN+rVV10 had errors of −35 to +15% (9 values) in AlN and its alloys."}, {"for": ["GaN"], "about": "DFT, for one domain at 0 K, from structures that the learned potential PET-MAD proposed. Each functional has its own relaxations. Against measurements, the static permittivity of stress-free cells in r²SCAN+rVV10 had errors of +0 to +1% (2 values) in GaN."}], "members": [{"member": "AlN", "r²SCAN+rVV10": 9.33, "r²SCAN": 9.4, "PBEsol": 9.74, "LDA": 9.45}, {"member": "GaN", "r²SCAN+rVV10": 10.88, "r²SCAN": 11.09, "PBEsol": 11.25, "LDA": 10.73}, {"member": "Al0.75Sc0.25N", "r²SCAN+rVV10": 11.08, "r²SCAN": 11.11, "PBEsol": 11.86, "LDA": 11.68}, {"member": "Al0.67Sc0.33N", "r²SCAN+rVV10": 13.64, "r²SCAN": 13.47, "PBEsol": 14.77, "LDA": 15.04}], "agreement": {"margin": 0.05, "all methods": {"on_each_member's_sign": {"agree": 4, "disagree": 0}, "on_each_pair's_order": {"agree": 5, "disagree": 0, "too_close_to_tell": 1}}, "r²SCAN against r²SCAN+rVV10": {"on_each_member's_sign": {"agree": 4, "disagree": 0}, "on_each_pair's_order": {"agree": 5, "disagree": 0, "too_close_to_tell": 1}, "mean_difference": 0.035, "mean_absolute_difference_as_percent_of_the_mean_size": 1.1, "mean_absolute_difference_in_changes_between_members_as_percent_of_their_mean_size": 9.0}, "PBEsol against r²SCAN+rVV10": {"on_each_member's_sign": {"agree": 4, "disagree": 0}, "on_each_pair's_order": {"agree": 6, "disagree": 0}, "mean_difference": 0.672, "mean_absolute_difference_as_percent_of_the_mean_size": 6.0, "mean_absolute_difference_in_changes_between_members_as_percent_of_their_mean_size": 20.2}, "LDA against r²SCAN+rVV10": {"on_each_member's_sign": {"agree": 4, "disagree": 0}, "on_each_pair's_order": {"agree": 6, "disagree": 0}, "mean_difference": 0.492, "mean_absolute_difference_as_percent_of_the_mean_size": 5.1, "mean_absolute_difference_in_changes_between_members_as_percent_of_their_mean_size": 39.1}}}, {"quantity": "the wurtzite phase's e33, in C/m²", "methods_and_checks": [{"for": ["AlN", "Al0.75Sc0.25N", "Al0.67Sc0.33N"], "about": "DFT, for one domain at 0 K, from structures that the learned potential PET-MAD proposed. Each functional has its own relaxations. Against measurements, the constants e of stress-free cells in r²SCAN+rVV10 had errors of −13 to +24% (14 values) in AlN and its alloys."}, {"for": ["GaN"], "about": "DFT, for one domain at 0 K, from structures that the learned potential PET-MAD proposed. Each functional has its own relaxations. This quantity wasn't checked against measurements in GaN."}], "members": [{"member": "AlN", "r²SCAN+rVV10": 0.7, "r²SCAN": 0.63, "PBEsol": 0.88, "LDA": 0.95}, {"member": "GaN", "r²SCAN+rVV10": 0.06, "r²SCAN": -0.08, "PBEsol": 0.18, "LDA": 0.29}, {"member": "Al0.75Sc0.25N", "r²SCAN+rVV10": 1.48, "r²SCAN": 1.4, "PBEsol": 1.6, "LDA": 1.75}, {"member": "Al0.67Sc0.33N", "r²SCAN+rVV10": 1.46, "r²SCAN": 1.49, "PBEsol": 1.53, "LDA": 1.47}], "agreement": {"margin": 0.015, "all methods": {"on_each_member's_sign": {"agree": 3, "disagree": 1}, "on_each_pair's_order": {"agree": 5, "disagree": 1}}, "r²SCAN against r²SCAN+rVV10": {"on_each_member's_sign": {"agree": 3, "disagree": 1}, "on_each_pair's_order": {"agree": 5, "disagree": 1}, "mean_difference": -0.065, "mean_absolute_difference_as_percent_of_the_mean_size": 8.6, "mean_absolute_difference_in_changes_between_members_as_percent_of_their_mean_size": 10.4}, "PBEsol against r²SCAN+rVV10": {"on_each_member's_sign": {"agree": 4, "disagree": 0}, "on_each_pair's_order": {"agree": 6, "disagree": 0}, "mean_difference": 0.123, "mean_absolute_difference_as_percent_of_the_mean_size": 13.2, "mean_absolute_difference_in_changes_between_members_as_percent_of_their_mean_size": 6.6}, "LDA against r²SCAN+rVV10": {"on_each_member's_sign": {"agree": 4, "disagree": 0}, "on_each_pair's_order": {"agree": 6, "disagree": 0}, "mean_difference": 0.19, "mean_absolute_difference_as_percent_of_the_mean_size": 20.5, "mean_absolute_difference_in_changes_between_members_as_percent_of_their_mean_size": 15.9}}}, {"quantity": "the wurtzite phase's d33 with its plane clamped, in pm/V", "methods_and_checks": [{"for": ["AlN", "Al0.75Sc0.25N", "Al0.67Sc0.33N"], "about": "DFT, for one domain at 0 K, from structures that the learned potential PET-MAD proposed. Each functional has its own relaxations. Against measurements, the constants d of stress-free cells in r²SCAN+rVV10 had errors of −22 to +28% (9 values) in AlN and its alloys."}, {"for": ["GaN"], "about": "DFT, for one domain at 0 K, from structures that the learned potential PET-MAD proposed. Each functional has its own relaxations. This quantity wasn't checked against measurements in GaN."}], "members": [{"member": "AlN", "r²SCAN+rVV10": 1.48, "r²SCAN": 1.35, "PBEsol": 1.96, "LDA": 2.03}, {"member": "GaN", "r²SCAN+rVV10": 0.13, "r²SCAN": -0.18, "PBEsol": 0.4, "LDA": 0.59}, {"member": "Al0.75Sc0.25N", "r²SCAN+rVV10": 4.66, "r²SCAN": 4.38, "PBEsol": 5.52, "LDA": 5.9}, {"member": "Al0.67Sc0.33N", "r²SCAN+rVV10": 5.81, "r²SCAN": 5.91, "PBEsol": 6.72, "LDA": 6.38}], "agreement": {"margin": 0.05, "all methods": {"on_each_member's_sign": {"agree": 3, "disagree": 1}, "on_each_pair's_order": {"agree": 6, "disagree": 0}}, "r²SCAN against r²SCAN+rVV10": {"on_each_member's_sign": {"agree": 3, "disagree": 1}, "on_each_pair's_order": {"agree": 6, "disagree": 0}, "mean_difference": -0.155, "mean_absolute_difference_as_percent_of_the_mean_size": 6.8, "mean_absolute_difference_in_changes_between_members_as_percent_of_their_mean_size": 6.8}, "PBEsol against r²SCAN+rVV10": {"on_each_member's_sign": {"agree": 4, "disagree": 0}, "on_each_pair's_order": {"agree": 6, "disagree": 0}, "mean_difference": 0.63, "mean_absolute_difference_as_percent_of_the_mean_size": 20.9, "mean_absolute_difference_in_changes_between_members_as_percent_of_their_mean_size": 11.4}, "LDA against r²SCAN+rVV10": {"on_each_member's_sign": {"agree": 4, "disagree": 0}, "on_each_pair's_order": {"agree": 6, "disagree": 0}, "mean_difference": 0.705, "mean_absolute_difference_as_percent_of_the_mean_size": 23.3, "mean_absolute_difference_in_changes_between_members_as_percent_of_their_mean_size": 11.7}}}, {"quantity": "the wurtzite phase's thickness coupling kt², in %", "methods_and_checks": [{"for": ["AlN", "Al0.75Sc0.25N", "Al0.67Sc0.33N"], "about": "DFT, for one domain at 0 K, from structures that the learned potential PET-MAD proposed. Each functional has its own relaxations. Against measurements, the coupling of stress-free cells in r²SCAN+rVV10 had errors of −4 to +94% (7 values) in AlN and its alloys."}, {"for": ["GaN"], "about": "DFT, for one domain at 0 K, from structures that the learned potential PET-MAD proposed. Each functional has its own relaxations. This quantity wasn't checked against measurements in GaN."}], "members": [{"member": "AlN", "r²SCAN+rVV10": 1.2, "r²SCAN": 1.0, "PBEsol": 1.9, "LDA": 2.3}, {"member": "GaN", "r²SCAN+rVV10": 0.0, "r²SCAN": 0.0, "PBEsol": 0.1, "LDA": 0.2}, {"member": "Al0.75Sc0.25N", "r²SCAN+rVV10": 6.6, "r²SCAN": 5.9, "PBEsol": 7.8, "LDA": 9.1}, {"member": "Al0.67Sc0.33N", "r²SCAN+rVV10": 6.6, "r²SCAN": 6.9, "PBEsol": 7.3, "LDA": 6.6}], "agreement": {"margin": 0.15, "all methods": {"on_each_member's_sign": {"agree": 3, "disagree": 0, "too_close_to_tell": 1}, "on_each_pair's_order": {"agree": 5, "disagree": 1}}, "r²SCAN against r²SCAN+rVV10": {"on_each_member's_sign": {"agree": 3, "disagree": 0, "too_close_to_tell": 1}, "on_each_pair's_order": {"agree": 5, "disagree": 0, "too_close_to_tell": 1}, "mean_difference": -0.15, "mean_absolute_difference_as_percent_of_the_mean_size": 8.3, "mean_absolute_difference_in_changes_between_members_as_percent_of_their_mean_size": 12.7}, "PBEsol against r²SCAN+rVV10": {"on_each_member's_sign": {"agree": 3, "disagree": 0, "too_close_to_tell": 1}, "on_each_pair's_order": {"agree": 5, "disagree": 0, "too_close_to_tell": 1}, "mean_difference": 0.675, "mean_absolute_difference_as_percent_of_the_mean_size": 18.8, "mean_absolute_difference_in_changes_between_members_as_percent_of_their_mean_size": 13.1}, "LDA against r²SCAN+rVV10": {"on_each_member's_sign": {"agree": 3, "disagree": 0, "too_close_to_tell": 1}, "on_each_pair's_order": {"agree": 5, "disagree": 0, "too_close_to_tell": 1}, "mean_difference": 0.95, "mean_absolute_difference_as_percent_of_the_mean_size": 26.4, "mean_absolute_difference_in_changes_between_members_as_percent_of_their_mean_size": 33.3}}}, {"quantity": "the wurtzite phase's C33, in GPa", "methods_and_checks": [{"for": ["AlN", "Al0.75Sc0.25N", "Al0.67Sc0.33N"], "about": "DFT, for one domain at 0 K, from structures that the learned potential PET-MAD proposed. Each functional has its own relaxations. Against measurements, the stiffness of stress-free cells in r²SCAN+rVV10 had errors of −16 to +14% (19 values) in AlN and its alloys."}, {"for": ["GaN"], "about": "DFT, for one domain at 0 K, from structures that the learned potential PET-MAD proposed. Each functional has its own relaxations. Against measurements, the stiffness of stress-free cells in r²SCAN+rVV10 had errors of −2 to +5% (5 values) in GaN."}], "members": [{"member": "AlN", "r²SCAN+rVV10": 473.0, "r²SCAN": 468.0, "PBEsol": 448.0, "LDA": 471.0}, {"member": "GaN", "r²SCAN+rVV10": 467.0, "r²SCAN": 454.0, "PBEsol": 453.0, "LDA": 487.0}, {"member": "Al0.75Sc0.25N", "r²SCAN+rVV10": 318.0, "r²SCAN": 320.0, "PBEsol": 291.0, "LDA": 297.0}, {"member": "Al0.67Sc0.33N", "r²SCAN+rVV10": 252.0, "r²SCAN": 252.0, "PBEsol": 228.0, "LDA": 231.0}], "agreement": {"margin": 1.5, "all methods": {"on_each_member's_sign": {"agree": 4, "disagree": 0}, "on_each_pair's_order": {"agree": 5, "disagree": 1}}, "r²SCAN against r²SCAN+rVV10": {"on_each_member's_sign": {"agree": 4, "disagree": 0}, "on_each_pair's_order": {"agree": 6, "disagree": 0}, "mean_difference": -4.0, "mean_absolute_difference_as_percent_of_the_mean_size": 1.3, "mean_absolute_difference_in_changes_between_members_as_percent_of_their_mean_size": 6.2}, "PBEsol against r²SCAN+rVV10": {"on_each_member's_sign": {"agree": 4, "disagree": 0}, "on_each_pair's_order": {"agree": 5, "disagree": 1}, "mean_difference": -22.5, "mean_absolute_difference_as_percent_of_the_mean_size": 6.0, "mean_absolute_difference_in_changes_between_members_as_percent_of_their_mean_size": 4.9}, "LDA against r²SCAN+rVV10": {"on_each_member's_sign": {"agree": 4, "disagree": 0}, "on_each_pair's_order": {"agree": 5, "disagree": 1}, "mean_difference": -6.0, "mean_absolute_difference_as_percent_of_the_mean_size": 4.2, "mean_absolute_difference_in_changes_between_members_as_percent_of_their_mean_size": 17.5}}}]}